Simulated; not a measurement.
{"formula": "Ca3PtAu", "space_group": "P2_1/c", "property": "Bader charges", "method": {"name": "r²SCAN, with Bader's analysis of the density", "program": "our DFT code", "known_error": "In our tests on over 100 crystals, our DFT code's and VASP's mean charges of an element differed by 0.01 e in the median, and by about 0.3 e at most, in perchlorates, where our DFT code's match a calculation with all the electrons."}, "notes": ["A Bader charge is not an oxidation state: in a salt it's usually smaller, and in an alloy it also counts how the atoms share the space.", "Our own script averages the atoms' charges, and gives any maximum of the density on a bond between two like atoms of a non-metal or metalloid to those atoms.", "Electrons between the atoms, as in an electride, count as an atom's unless the density has a maximum there.", "The values leave out spin–orbit coupling."], "structure": {"cell": {"a": 8.876, "b": 7.514, "c": 8.297, "beta": 103.31}, "sites": [["Ca", "4e", 0.0504, -0.0001, 0.2093], ["Ca", "4e", 0.2767, 0.1438, 0.5946], ["Ca", "4e", 0.3538, 0.6902, 0.4765], ["Pt", "4e", 0.0596, 0.6769, 0.0197], ["Au", "4e", 0.4189, 0.0461, 0.2966]], "relaxed_in": "r²SCAN", "starting_structure": "a calculated one from the Alexandria database"}, "values": {"mean_charges_e": {"Ca": 1.32, "Pt": -2.06, "Au": -1.91}, "mean_basin_volumes_Å3": {"Ca": 16.0, "Pt": 41.4, "Au": 45.3}}, "ground_state": {"method": "r²SCAN", "program": "our DFT code", "energy_above_hull_meV_per_atom": 36, "magnetic_order": "none"}, "run_times": {"this_property": ["Our DFT code, r²SCAN single point with Bader charges (20 atoms, 168 k-points): 44 s on 16 vCPUs (Intel Xeon)."]}}